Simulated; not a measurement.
{"formula": "TaPt3", "space_group": "Pmmn", "property": "lattice thermal conductivity", "of": {"temperature_K": 300}, "method": {"name": "the phonons' Boltzmann equation with three-phonon, four-phonon and isotope scattering but none by electrons, and wave-like tunnelling between branches, on forces from r²SCAN", "program": "The DFT code, phono3py 4.13 and FourPhonon 1.3, with our own scripts for the force constants", "known_error": "In our test on six metals, against the lattice's part in published calculations that have the electrons' scattering, three came within 15% and three were about 2 to 4 times too high, and four carbides and nitrides that we checked for their high values were 4 to 9 times too high."}, "notes": ["The conductivity is a mean over directions, for the perfect lattice as it is at 0 K, whether or not that survives to this temperature.", "The force constants were fitted to the forces in 140 randomly displaced supercells, without the long-range forces of Born charges, which need a gap.", "In r²SCAN the crystal has no gap, or one of under 0.1 eV. Heat that electrons carry, which is most of a good metal's, is left out, and so is their scattering of phonons. In our test, InAs, InSb and black phosphorus, whose calculated gaps are under 0.1 eV, came within 13% of their measured conductivities. Cu, TiC and θ-TaN came within 15% of the lattice's part in published calculations that have that scattering, but W was 4 times as high. Al was about 2 to 3.5 times as high as published even without it. TiN, HfN, TaC and NbC, which were checked for their high values, were 4 to 9 times as high as published lattice parts.", "The strongest bonds set the cubic forces' share, which says little of a loosely held atom.", "The carriers' medians are weighted by the heat that each mode carries, and that of the free path needn't be the product of the other two. These medians follow whichever modes still carry the heat, so more scattering can raise them.", "Branches are counted from the lowest at each wavevector.", "The phonons' mesh has 1,573 wavevectors, and a listed mode's share of the heat is that of all its equivalent wavevectors together. The modes nearest Γ also stand for the longer waves that the mesh misses, so their shares, and those of the lowest frequencies, depend on the mesh.", "Tunnelling between branches is in the conductivity, and is left out of the shares of the heat and of the medians. Tunnelling isn't calculated again for any figure in grains, with one isotope or without four-phonon scattering.", "The grains' walls are taken to scatter every phonon.", "The heat capacity and the diffusivity too are the vibrations' alone.", "The supercells' electrons are smeared by 0.2 eV, which weakens any anomaly that comes from the Fermi surface.", "Wavevectors q are in the reciprocal axes of the conventional cell.", "The values leave out spin–orbit coupling."], "values": {"conductivity_W_per_m_K": 6.2, "conductivity_by_axis_W_per_m_K": {"a": 6.5, "b": 6.7, "c": 5.5}, "isotopically_pure_conductivity_W_per_m_K": 6.3, "conductivity_in_100_nm_grains_W_per_m_K": 4.9, "lattice_thermal_diffusivity_mm2_per_s": 2.4, "isochoric_heat_capacity_MJ_per_m3_K": 2.58, "heat_carriers": {"median_free_path_nm": 12, "median_speed_km_per_s": 1.6, "median_lifetime_ps": 9.8, "percent_of_heat_capacity_that_carries_half_the_heat": 5.9}, "frequency_below_which_heat_is_carried_cm-1": {"50%": 79, "90%": 137}, "percent_of_heat_by_frequency_cm-1": {"0 to 40": 22, "40 to 60": 15, "60 to 80": 13, "80 to 100": 10, "100 to 120": 15, "120 to 140": 17, "140 to 160": 6, "over 160": 1}, "percent_of_heat_by_branch": {"1": 14, "2": 14, "3": 21, "4": 4, "5": 3, "6": 2, "7 to 24": 42}, "modes_that_carry_the_most_heat": [{"branch": 3, "at": "q = (0, 1/11, 0)", "equivalent_wavevectors": 2, "frequency_cm-1": 26, "speed_km_per_s": 4.7, "lifetime_ps": 69, "percent_of_heat": 1.8}, {"branch": 3, "at": "q = (1/13, 1/11, 1/11)", "equivalent_wavevectors": 8, "frequency_cm-1": 43, "speed_km_per_s": 4.2, "lifetime_ps": 24, "percent_of_heat": 1.7}, {"branch": 3, "at": "q = (0, 0, 1/11)", "equivalent_wavevectors": 2, "frequency_cm-1": 29, "speed_km_per_s": 4.5, "lifetime_ps": 50, "percent_of_heat": 1.5}, {"branch": 3, "at": "q = (1/13, 1/11, 0)", "equivalent_wavevectors": 4, "frequency_cm-1": 33, "speed_km_per_s": 4.2, "lifetime_ps": 39, "percent_of_heat": 1.5}, {"branch": 3, "at": "q = (0, 1/11, 1/11)", "equivalent_wavevectors": 4, "frequency_cm-1": 37, "speed_km_per_s": 4.4, "lifetime_ps": 34, "percent_of_heat": 1.5}, {"branch": 3, "at": "q = (1/13, 0, 0)", "equivalent_wavevectors": 2, "frequency_cm-1": 26, "speed_km_per_s": 4.6, "lifetime_ps": 50, "percent_of_heat": 1.3}, {"branch": 3, "at": "q = (1/13, 0, 1/11)", "equivalent_wavevectors": 4, "frequency_cm-1": 37, "speed_km_per_s": 4.3, "lifetime_ps": 29, "percent_of_heat": 1.3}, {"branch": 3, "at": "q = (1/13, 2/11, 1/11)", "equivalent_wavevectors": 8, "frequency_cm-1": 60, "speed_km_per_s": 4.1, "lifetime_ps": 14, "percent_of_heat": 0.8}], "heat_capacity_weighted_anharmonic_linewidth_percent_of_frequency": 1.0, "cubic_forces_at_classical_thermal_displacements_percent_of_harmonic": 16, "four_phonon_percent_of_heat_carrying_phonons_scattering": 12, "tunnelling_percent_of_conductivity": 3}, "structure": {"origin_choice": 2, "cell": {"a": 4.584, "b": 5.563, "c": 4.892}, "sites": [["Ta", "2a", 0.25, 0.25, 0.1596], ["Pt", "2b", 0.25, 0.75, 0.1581], ["Pt", "4e", 0.25, -0.0001, 0.6658]], "relaxed_in": "r²SCAN", "starting_structure": "a measured one from the Crystallography Open Database"}, "ground_state": {"method": "r²SCAN", "program": "dft", "energy_above_hull_meV_per_atom": 0, "magnetic_order": "none"}, "notes_on_the_results": {"notes": ["The conductivity would be 16% higher without four-phonon scattering, and 3% lower in the relaxation-time approximation.", "Our own correction for the longest sound waves, which phono3py's mesh samples poorly, gives 6% of the conductivity.", "A separate calculation of its harmonic spectrum, by frozen waves, found no imaginary mode at its own wavevectors."]}, "run_times": {"this_property": ["Drawing of randomly displaced supercells: 1 s on 4 vCPUs (AMD EPYC).", "r²SCAN single point, 144 runs: from 13 s (24 atoms, 48 k-points) to 88 s (40 atoms, 80 k-points) on 16 vCPUs, summing to 73 min.", "phono3py and FourPhonon, phonon Boltzmann transport with three-phonon scattering and randomly sampled four-phonon processes, after a fit of force constants to given forces (8 atoms, 1,573 three-phonon q-points): 6.2 min on 16 vCPUs (AMD EPYC).", "Together these used 21 vCPU-hours."]}}